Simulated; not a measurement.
{"formula": "SrCaNi4Sn2", "space_group": "P-6m2", "property": "orbital make-up of the electronic states", "method": {"name": "r²SCAN, with Löwdin's projections of the states", "program": "our DFT code", "known_error": "In our tests on 61 crystals, our DFT code and VASP agreed within 0.05 eV on a centre and 1 point on a share nine times in ten, but another choice of orbitals often changes a share by 10 to 60% of itself, and typically moves a centre by 0.1 eV, or by 0.3 for an early metal's d and 0.7 for a metal's p."}, "notes": ["Our DFT code projects the states on free atoms' orbitals, made orthogonal by Löwdin's method, and our own script averages over energy, so counts and shares are approximate.", "A shell's centre is the mean energy of the middle 80% of its filled states, over all its element's atoms, and its marks are the means around their 10% and 90% points. Its count includes its share of the bonds, so a formally empty shell has one too.", "Energies are from the Fermi level, and states are counted down to −12 eV, or −17 for Sn 5s and Sn 5p. A shell may have gaps between its marks, so its centre is a mean and needn't be a level. Weight in a distant band can pull a mark far out, and the centre too.", "Densities of states are of both spins, and are converged to about 5%, except beside narrow peaks and in dips. Those at the Fermi level are averaged over about 0.1 eV, so beside a steep edge they take in its tail.", "The rest of the states lies in shells that aren't named, such as most elements' outer s, or in no orbital, as between the atoms. Most metals' empty p shells aren't projected on, so their neighbours' counts and shares take in part of that weight.", "The empty d shells of Sr and Ca are projected on for the shares, and not for the counts.", "The d shells of Sr and Ca are wide enough to take in part of the neighbours' states, so their weight at the Fermi level can be too high.", "These states are calculated without spin–orbit coupling, which would split Sn 5p."], "structure": {"cell": {"a": 4.331, "c": 10.166}, "sites": [["Sr", "1a", 0, 0, 0], ["Ca", "1d", "1/3", "2/3", 0.5], ["Ni", "2g", 0, 0, 0.2927], ["Ni", "2h", "1/3", "2/3", 0.2262], ["Sn", "2i", "2/3", "1/3", 0.2596]], "relaxed_in": "r²SCAN", "starting_structure": "a calculated one from the Open Quantum Materials Database"}, "values": {"filled_shells": {"Ni 3d": {"electrons_per_atom": 9.0, "centre_eV": -1.63, "lower_mark_eV": -2.9, "upper_mark_eV": -0.8}, "Sn 5s": {"electrons_per_atom": 1.5, "centre_eV": -8.2, "lower_mark_eV": -9.3, "upper_mark_eV": -4.5}, "Sn 5p": {"electrons_per_atom": 3.5, "centre_eV": -3.12, "lower_mark_eV": -5.1, "upper_mark_eV": -0.7}}, "states_at_the_fermi_level_per_eV_per_atom": 0.57, "mean_states_per_eV_per_atom_in_ranges_from_the_fermi_level": {"−1.5 to 0 eV": 1.45, "−0.3 to 0 eV": 0.61, "0 to 0.3 eV": 0.56, "0 to 1.5 eV": 0.52}, "shares_at_the_fermi_level_percent": {"Ni 3d": 55, "Sn 5p": 20, "Sr 4d": 6, "Ca 3d": 4, "Sn 5s": 1, "the rest": 13}, "states_at_the_fermi_level_per_eV_per_atom_of_its_element": {"Sr 4d": 0.29, "Ca 3d": 0.2, "Ni 3d": 0.62, "Sn 5s": 0.023, "Sn 5p": 0.45}}, "ground_state": {"method": "r²SCAN", "program": "our DFT code", "energy_above_hull_meV_per_atom": 65, "magnetic_order": "none"}, "notes_on_the_results": {"notes": ["Within 1.5 eV of the Fermi level the density of states, per eV and atom and averaged over about 0.1 eV, is highest (3.98) at −0.95 eV. It stays above half of that from −1.13 to −0.83 eV. Within 1.5 eV of the Fermi level it is lowest (0.45) at +0.55 eV."]}, "run_times": {"this_property": ["Our DFT code, r²SCAN single point with density of states, 2 runs (8 atoms, 400 k-points, 2,268-point k-mesh for the density of states): 25 to 26 s each on 16 vCPUs (AMD EPYC).", "Of these, the runs added for the analysis of the shells (methods run: r²SCAN) used 6.9 vCPU-minutes.", "Of these, the runs added for the analysis of the Fermi level (methods run: r²SCAN) used 6.7 vCPU-minutes.", "A calculation may also rest on runs that weren't added for it."]}}